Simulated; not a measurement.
{"formula": "CdV2O6", "space_group": "C2/m", "property": "point defect", "of": {"defect": "interstitial O"}, "method": {"name": "r²SCAN supercell at one k-point, searched from several starting structures in PBEsol, relaxed in VASP, given its energies by single points in our DFT code, corrected for its size, and set against HSE06's band edges", "program": "VASP 6.6.1 for the supercells' structures, with our DFT code for their energies, our DFT code for the band edges and the permittivity, and pydefect 0.10.1 for the correction", "known_error": "This sort of defect wasn't checked systematically, but donors' levels deeper than 0.1 eV were 0.4 eV from measured ones on average, and anion vacancies' 0.6 eV; formation energies were 0.5 eV off for Schottky and Frenkel pairs, nearly all in halides, and a like calculation of neutral oxygen vacancies was 0.8 eV off. All those tests but the oxygen vacancies' had VASP's energies for the supercells, and not our DFT code's. The cells weren't relaxed again in our DFT code, which would usually change the energies only slightly. A capture's relaxation and emission peak are more sensitive to that."}, "notes": ["Charges from +4 to −2 were calculated, in a supercell of 72 atoms whose images lie 9.9 Å apart. There, at one mean-value k-point, away from Γ, VASP relaxed 24 defect structures with PBEsol, and then, with r²SCAN, the best at each charge that the defect held. A relaxation stops, often at its first step in the second functional, once it is predicted to gain under 4 meV more in the first or 8 meV in the second, and that gain is counted. One that runs out of steps may have up to 50 meV left. The size correction (after Kumagai and Oba) uses a static permittivity of 9 to 27 by axis.", "The remaining notes are on the crystal's structure and ground state.", "In our tests on thirteen oxides of pentavalent V, the gap in r²SCAN was from 13% narrower than the measured one to 30% wider, and more often wider."], "caution": "Some of these results are doubtful; see the notes after them.", "values": {"host_band_gap_eV": 3.69, "stable_charges": null, "transition_levels": [{"charges": "+4/+3", "above_valence_band_eV": 0.14, "below_conduction_band_eV": 3.55}, {"charges": "+3/+2", "above_valence_band_eV": null, "below_conduction_band_eV": null}, {"charges": "+2/+1", "above_valence_band_eV": null, "below_conduction_band_eV": null}, {"charges": "+1/0", "above_valence_band_eV": 1.36, "below_conduction_band_eV": 2.33}, {"charges": "0/-2", "above_valence_band_eV": 2.78, "below_conduction_band_eV": 0.91}], "formation_energy_with_fermi_level_at_valence_band_top_eV": {"+4": -0.84, "+3": -0.7, "+2": null, "+1": 1.16, "0": 2.52, "-1": 6.16, "-2": 8.08}, "formation_energy_with_fermi_level_in_mid_gap_eV": 2.52, "growth_for_these_energies": {"favours_the_defect": "most", "chemical_potentials_from_elements_at_0_K_eV": {"O": -1.1}, "in_equilibrium_with": ["O₂ gas at 1000 K and 1 bar"]}, "opposite_growth": {"chemical_potentials_from_elements_at_0_K_eV": {"O": -1.69}, "in_equilibrium_with": ["solid Cd₂V₂O₇ from the Materials Project", "solid V₆O₁₃ from the Materials Project"], "adds_to_formation_energy_eV": 0.59}, "unpaired_electrons": {"+4": 0, "+3": 1, "+2": 0, "+1": 1, "0": 0, "-2": 0}, "capture_of_a_carrier": {"charge_before": 1, "captures": "electron", "zero_phonon_line_eV": 2.33, "relaxation_energy_eV": 1.01, "mean_phonon_energy_meV": 81, "huang_rhys_factor": 12.5, "classical_barrier_to_nonradiative_capture_eV": 0.43, "emission_peak_if_radiative_eV": 1.31, "emission_width_at_300_K_eV": 0.7}}, "structure": {"cell": {"a": 9.403, "b": 3.538, "c": 6.979, "beta": 112.48}, "sites": [["Cd", "2a", 0, 0, 0], ["V", "4i", 0.1863, 0, 0.6398], ["O", "4i", 0.0298, 0, 0.6976], ["O", "4i", 0.3051, 0, 0.4361], ["O", "4i", 0.3338, 0, 0.8706]], "relaxed_in": "r²SCAN", "starting_structure": "a measured one from the Crystallography Open Database"}, "ground_state": {"method": "r²SCAN", "program": "our DFT code", "energy_above_hull_meV_per_atom": 0, "magnetic_order": "none"}, "notes_on_the_results": {"notes": ["Aligned by the mean electrostatic potential, HSE06's valence-band top lies 0.65 eV below r²SCAN's, and its conduction-band bottom 0.52 eV above r²SCAN's, whose gap is 2.52 eV with the supercell's settings. Unless it is said below, a deep level stays put while those edges move, so its depth changes by that edge's shift.", "The formation energies and levels are from single points in our DFT code with r²SCAN, at the same k-point, on the structures that VASP relaxed: the perfect cell's and the defect's at charges of +4, +3, +2, +1, 0, −1 and −2, and also as the trapped hole distorts it. The elements' energies are our DFT code's too, as the chemical potentials are. The structures, the spins, the orbitals that decide which states count and the relaxation that follows a capture are VASP's. So are r²SCAN's own gap and band edges above, and the energy by which the perfect crystal traps a carrier, which therefore compares only roughly with the energies here.", "The level (0/−2) takes more than one electron at once (negative U), and there the charge −1 lies 0.86 eV higher.", "At a charge of −2, it has 2 V at 1.91 Å, 3 O at 2.19 to 2.29 Å and 1 Cd at 2.25 Å. At a charge of 0, it has 1 O at 1.47 Å. At a charge of +1, with one unpaired electron and 82% of the atoms' spin on two O, it has 1 O at 1.33 Å. At a charge of +3, with one unpaired electron and 89% of the atoms' spin on three O, it has 2 O at 1.34 to 1.39 Å, and one O atom has moved 0.9 Å towards it. At a charge of +4, it has 2 O at 1.32 to 1.37 Å, and one O atom has moved 0.8 Å towards it.", "From its element at 0 K, whatever else that would form, it costs 1.10 eV less.", "At a charge of +1 the defect can capture an electron from the conduction-band bottom, which frees 2.33 eV. The atoms then move, by 2.7 amu^½ Å in mass-weighted distance, and give 1.01 eV to phonons, so the emission peaks at 1.31 eV. Of that relaxation, 0.26 eV is the correction for the cell's size, mostly for the ions' polarisation beyond it. The motion and its forces are only those within the cell. By the forces that set off that motion, the phonons' mean energy is 81 meV, and so the Huang–Rhys factor is 13. That makes the band 0.67 eV wide at half its height in the cold, and 0.70 eV at 300 K. The two states' parabolas cross 0.43 eV up, which is the classical barrier to capture without light. Any error in HSE06's gap passes into these energies. Stiff modes rule the phonons' mean energy, so the Huang–Rhys factor is a lower bound. The electron is taken from its band's edge, though by this method it first traps itself in this crystal, by 0.32 eV, which would lower the zero-phonon line by as much. In our tests in GaN, this method's emission peaks were 0.15 to 0.9 eV too low.", "That near the valence-band top, and at so high a charge, (+4/+3) may not lie in the gap at all, given the error of the correction for the cell's size.", "The closed shell at a charge of +2 came out unstable beside a stable open one, from whose structure it wasn't started. So a lower form or spin of it may have been missed, and its energy and levels aren't settled.", "These numbers aren't settled, and are only for information. The charges that came out stable are +4, +3, +1, 0 and −2. With the Fermi level at the valence-band top, the formation energy came out at 0.59 eV at a charge of +2. Counted from the valence-band top, the runs put the level (+3/+1) at 0.93 eV.", "O₂ is taken as no richer than at 1000 K and 1 bar, and all else is at 0 K. With the Fermi level less than 0.23 eV above the valence-band top its energy is below zero, so it would form until it had pushed the Fermi level back.", "The level (+4/+3) lies inside r²SCAN's own valence band, and would leave the gap if it moved with that edge to HSE06's. Its structure at a charge of +2 isn't described here, and may differ by bonds that are broken or made. Each charge's spin was chosen at a k-point that splits degenerate levels, and in PBEsol unless another came close there, so a higher one may be the true one. Only its likeliest places were calculated, so a lower one may have been missed. Only the nearest neighbours are listed, so longer bonds may be left out. In such a compound of V, HSE06's gap may be too wide as well as too narrow, and the levels' depths err with it. The edges' error also passes into the formation energies of charged states, and of those with a shallow or localised carrier.", "Another form of this crystal is 1 meV per atom lower, so this one may be unstable to a distortion that this supercell can't hold."]}, "run_times": {"this_property": ["Our DFT code, r²SCAN single point (9 atoms, 100 k-points): 6 s on 4 vCPUs (Intel Xeon 6975P-C).", "Our DFT code, HSE06 single point with band energies (9 atoms, 100 k-points, bands at 6 k-points): 36 s on 16 vCPUs (AMD EPYC).", "Our DFT code, r²SCAN single point with band energies (9 atoms, 225 k-points, bands at 4 k-points): 15 s on 4 vCPUs (Intel Xeon Platinum 8259CL).", "Our DFT code, r²SCAN DFPT Γ-point phonons, permittivity and Born charges with their ground state (9 atoms, 144 k-points, further k-points of its own for the field's response): 14 s on 16 vCPUs (AMD EPYC).", "pydefect, finite-size charge corrections, 36 runs: 2 to 5 s each on 4 vCPUs, summing to 96 s.", "Our DFT code, r²SCAN single point, 9 runs (1 k-point): from 28 s (72 atoms) to 88 s (73 atoms, spin-polarised, charged cell) on 4 vCPUs (Intel Xeon), summing to 7.8 min.", "Our DFT code, r²SCAN single point with band energies (9 atoms, 225 k-points, bands at 18 k-points): 13 s on 4 vCPUs (Intel Xeon).", "Its runs, timed or not, include those on the perfect crystal, and any on an element, but not those behind its hull of competing phases."]}}